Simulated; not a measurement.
{"formula": "Pd3Pt2Au", "space_group": "P4/mmm", "property": "plasma frequency and Fermi velocity", "method": {"name": "r²SCAN", "program": "The DFT code and BoltzTraP2 26.3.1", "known_error": "In our tests on 28 metals, its plasma frequencies missed the measured ones by 13% in the median and were mostly too high, most of all in the magnets Fe and FeSn, at 1.7 and 2.6 times the measured."}, "notes": ["BoltzTraP2 interpolated the bands from 1356 irreducible k-points. The sums over the Fermi surface are at 300 K, without spin–orbit coupling. The plasma frequency is Drude's, unscreened. All electrons are taken to have one mean free path λ, which isn't calculated. Correlations that make electrons heavier are left out.", "These are the figures of the magnetic order that is given, and can change much with that order."], "caution": "The crystal's structure or ground state is in some doubt; see the notes after the results.", "structure": {"cell": {"a": 2.793, "c": 11.875}, "sites": [["Pd", "1a", 0, 0, 0], ["Pd", "2g", 0, 0, 0.3269], ["Pt", "2h", 0.5, 0.5, 0.1629], ["Au", "1d", 0.5, 0.5, 0.5]], "relaxed_in": "r²SCAN", "starting_structure": "a calculated one from the Alexandria database"}, "values": {"plasma_frequency_eV": 5.77, "rms_fermi_velocity_1e5_m_per_s": 3.84, "resistivity_times_mean_free_path_1e-16_ohm_m2": 7.23, "lowest_plasma_frequency_eV": 5.16, "highest_plasma_frequency_eV": 6.05, "resistivity_times_mean_free_path_along_best_axis_1e-16_ohm_m2": 6.44, "resistivity_times_mean_free_path_along_worst_axis_1e-16_ohm_m2": 9.54, "spin_polarisation_of_current_percent": 7}, "ground_state": {"method": "r²SCAN", "program": "dft", "energy_above_hull_meV_per_atom": 18, "magnetic_order": "ferromagnetic", "kind_of_order_is_decided_in_this_method": false}, "notes_on_the_results": {"notes": ["The plasma frequency is 6.05 eV in the ab plane and 5.16 along c, with a root mean square of 5.77.", "The resistivity times λ is 6.44 × 10⁻¹⁶ Ω m² in the ab plane and 9.54 along c, with a harmonic mean of 7.23.", "The mean plasma frequency is 4.22 eV for the majority spin and 3.93 eV for the minority spin, which add in squares. In these sums the two spins have 0.64 and 0.69 states per eV and atom, with root-mean-square velocities of 4.05 and 3.64 × 10⁵ m/s. With one relaxation time, the current's spin polarisation is 7%, in favour of the majority spin.", "The remaining notes are on the crystal's structure and ground state.", "The magnetic order is undecided, since the lowest states are too close to rank with confidence. DFT often gives a metal weak moments that the real one lacks, so this one's may not be real.", "The moments vanish in a run with spin–orbit coupling, so the magnetic order that is given may exist only without it."]}, "run_times": {"this_property": ["r²SCAN single point with band energies, 9 runs (6 atoms, 1,296 k-points, spin-polarised): from 14 s (bands at 98 k-points) to 24 s (bands at 320 k-points) on 16 vCPUs (AMD EPYC), summing to 3.0 min.", "BoltzTraP2, band interpolation and Boltzmann transport, 4 runs (6 atoms, 28 bands): from 34 s (546 irreducible k-points) to 49 s (1,356 irreducible k-points) on 4 vCPUs (AMD EPYC), summing to 2.7 min.", "Together these used 58 vCPU-minutes."]}}